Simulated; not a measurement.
{"formula": "Ca3Sn", "space_group": "P6_3/m", "property": "optical response and colour of a metal", "method": {"name": "r²SCAN", "program": "dft", "known_error": "In our tests on 21 metals, its reflectance near 633 nm missed the measured one by 4 percentage points in the median, but by 19 to 28 in copper, TiN and AuAl₂, and in an earlier test by 38 in VN."}, "notes": ["The spectrum is that of independent particles, without local fields or spin–orbit coupling. The free electrons' damping isn't calculated, but taken as 0.1 eV. The transitions between bands are smeared by 0.1 eV, and their lifetimes, which would smooth peaks and dips, are left out.", "A reflectance is a flat surface's at normal incidence, and the colour is that of its mirror reflection in daylight. They and ε are means over polarisations. The film is free-standing and has that mean ε, and the sunlight is AM1.5G. The sphere is far smaller than the wavelength, and a value for a range is a mean over photon energy.", "The lowest plasmon is taken as the first energy at which ε₁ rises through zero with an ε₂ under 2, or under 5 if that zero is sharp. The strongest peak of energy loss can lie far higher. Over 8 eV ε₁ often grazes zero, so the plasmon can be many eV wide, and another zero could have counted. Its energy hasn't been tested against measurement."], "values": {"unscreened_plasma_energy_of_free_electrons_eV": 2.2, "least_unscreened_plasma_energy_over_polarisations_eV": 2.1, "polarisation_of_plasmon_and_onset": "along c", "lowest_plasmon_eV": 10.93, "interband_onset_eV": null, "reflectance_percent": {"450 nm": 50, "550 nm": 54, "633 nm": 48, "650 nm": 47}, "permittivity_at_633_nm": {"ε1": 8.8, "ε2": 18}, "interband_ε2": {"0.5 eV": 14, "0.75 eV": 13, "1 eV": 10, "1.25 eV": 13, "1.5 eV": 19, "2 eV": 19, "3 eV": 10, "5 eV": 4.7}, "colour_CIELAB": {"L*": 78, "a*": -8, "b*": 2, "C*": 8}, "sunlight_absorbed_by_an_opaque_piece_percent": 52, "daylight_through_a_10_nm_film_percent": 21, "width_of_hyperbolic_range_eV": 0.0, "absorption_of_a_small_sphere_in_water_um2_per_um3": {"400 to 700 nm": 17, "700 to 1350 nm": 4.9}, "mean_interband_ε2_from_800_to_2500_nm": 13}, "structure": {"cell": {"a": 7.258, "c": 5.551}, "sites": [["Ca", "6h", 0.3472, 0.1317, 0.25], ["Sn", "2c", "1/3", "2/3", 0.25]], "relaxed_in": "r²SCAN", "starting_structure": "a guess, made by putting other elements into another crystal's structure, and relaxing or resizing it with learned potentials"}, "ground_state": {"method": "r²SCAN", "program": "dft", "energy_above_hull_meV_per_atom": 48, "magnetic_order": "none"}, "notes_on_the_results": {"notes": ["The free electrons' plasma energy is 2.20 eV (2.1 across c and 2.4 along c). The plasmon is given for light polarised along c, where the crystal conducts best. That polarisation's ε₁ first rises through zero at 0.39 eV, but with an ε₂ of 36 that is too damped to count as a plasmon. The lowest zero that is sharp, or has little loss, is the plasmon at 10.93 eV.", "Up to 8 eV, the mean ε₂ of the transitions between bands has a local peak of 23 at 2.2 eV. For light polarised along c, the ε₂ of the transitions between bands is already over 1 at 0.3 eV, the lowest energy that is looked at, so no onset is given. A clear window, in which it stays under 1 just above the plasmon, is looked for only where the plasmon lies under 5 eV.", "At 633 nm, depending on the polarisation, it reflects 49% across c and 45% along c, a contrast of 5 points by the unrounded values.", "The absorption of a small sphere of it in water has no strong, clear peak between 0.5 and 5 eV, but rises to 98 μm² per μm³ by 5 eV. The sphere's plasmon needs ε₁ near −3.5 and a small ε₂.", "From 0.50 eV to 0.79 eV, ε₁ is negative for one polarisation and positive for another, and that is the widest of several such stretches. But to count as hyperbolic it has to be larger in size than ε₂ in both, and no such range is 0.05 eV wide. Within that stretch it comes nearest at 0.64 eV, where ε is 10 + 9.8i across c and −3.0 + 26i along c."]}, "run_times": {"this_property": ["r²SCAN single point with independent-particle optics (8 atoms, 288 k-points, 147 bands, k·p interpolation between the k-points): 86 s on 4 vCPUs (AMD EPYC)."]}}